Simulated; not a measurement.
{"formula": "YSc7", "space_group": "Fm-3m", "property": "magnetic ground state among collinear orders", "method": {"name": "r²SCAN", "program": "dft", "known_error": "On metals with no moment on V to Ni or in an f shell in our tests, it told rightly whether a magnet has a net moment or is an antiferromagnet in 4 of 7, gave moments to 7 of 18 that have no magnetic order, and made weak magnets' moments several times too large. Its competing phases and elements may have used any of our builds. Put on one zero, their energies agreed within 0.13 meV per atom in nine of ten, but about one magnetic run in fifty ended in another state."}, "notes": ["The moments are spins alone, and a site's is that within a sphere whose radius is about 0.4 of its atom's shortest bond.", "A label such as Sc1 counts that element's sites, in the structure's order.", "r²SCAN can give a metal moments that are too large, or that the real one lacks, and can choose the wrong order."], "caution": "Some of these results are doubtful; see the notes after them.", "values": {"magnetic_order": "antiferromagnetic", "kind_of_order_is_decided_in_this_method": true, "net_moment_μB_per_formula_unit": 0.0, "site_moments_μB": {"Sc1": [0.58, -0.58], "Sc2": [0.44, -0.44, 0.31, -0.31]}, "list_of_orders": [{"order": "the ground state's order (spins opposed in 1/3 of the Sc1–Sc2 pairs at 3.35 Å)", "energy_meV_per_magnetic_atom": -2.0}, {"order": "parallel spins (0.4 μB on Y and 0.6 μB on Sc)", "energy_meV_per_magnetic_atom": 0}, {"order": "no moments", "energy_meV_per_magnetic_atom": 20}]}, "structure": {"cell": {"a": 9.443}, "sites": [["Y", "4a", 0, 0, 0], ["Sc", "4b", 0.5, 0.5, 0.5], ["Sc", "24d", 0, 0.25, 0.25]], "relaxed_in": "r²SCAN", "starting_structure": "a calculated one from the Alexandria database"}, "ground_state": {"method": "r²SCAN", "program": "dft", "energy_above_hull_meV_per_atom": 90}, "notes_on_the_results": {"notes": ["By their coarse meshes of k-points, the list's energies can be several meV off.", "Another structure of this formula, one from Alexandria in space group Immm, lies 38 meV per atom below the crystal.", "Spins are opposed in 1/3 of the Sc1–Sc2 pairs at 3.34 Å and in 1/3 of the Sc2–Sc2 pairs at 3.34 Å. The spins form (100) layers 2.4 Å apart, two up and two down.", "This is the lowest state found from 12 collinear starts. The list's distances and energies, per Sc, are from rougher runs with fewer k-points, on the structure relaxed from parallel spins. With the two compared states relaxed and with the full k-points, this state lies 7.4 meV per Sc below parallel spins.", "In its magnetic order, a distortion strains the crystal by up to 2.7% and shifts atoms by up to 0.04 Å, which is averaged out in the structure that is given."]}}